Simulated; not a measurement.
{"series": "Guests making the same hops into vacancies of amorphous TiSi, in which only the guest changes", "guest": "Ag", "host": "amorphous TiSi", "what": "One Ag atom on a site of Ti, hopping into a vacancy of that site's element beside it. A real glass needn't diffuse by vacancies, which can close up, above all when it's warm.", "method": "Plane-wave PAW DFT in our DFT code, in neutral cells at the host's own lattice, with a Gaussian smearing of 0.1 eV and no vibrational terms. r²SCAN relaxed the atoms to about 0.025 eV/Å, and ran climbing-image elastic bands to 0.06, at the one k-point (¼, ¼, ¼) and without the program's default test that a top has only one unstable direction. Its energies are single points with a search for lower electronic states, on a shifted 2×2×2 mesh, with a smooth cutoff centred on 510 eV, and are extrapolated to no smearing. PBEsol and RPBE have the same structures, scaled to the host's volume in that functional, with no relaxation or search of their own, so a very low barrier can come out negative. They start from r²SCAN's state, or for a foreign guest from V to Ni afresh, with a moment on it.", "search": "The learned potential PET-MAD-S 1.6 tried 24 random vacancies, each with up to three of its nearest like atoms. 23 stayed open at both ends of a hop with a barrier, and each took its easiest such hop. r²SCAN ran 12 of them for the host's own atom, and these are among those that it confirmed. So they aren't a fair sample of all its sites, and probably favour that atom over a guest. A guest starts from that atom's band. The potential also relaxed three bowed paths for it, and r²SCAN ran the lowest that went another way, if that was about as low. Other neighbours' hops, and the vacancy's way back round the guest, weren't tried.", "definitions": "The substitution energy is that of exchanging a host atom for the guest, with both elements as reservoirs. It and the binding count from any lower state to which the host relaxed once its atom was put back (host_settled_by_eV). A vacancy's formation energy is against its own element too. The binding is positive where the guest makes the vacancy cheaper to form. The barrier is the path's top over its start. The activation over the host's own atom is the guest's barrier, less that atom's on the same hop and less the binding. An element's reference is its crystal, relaxed in each functional: face-centred cubic Ag; hexagonal close-packed Ti. A rate is (kT/h) exp(−barrier/kT), with that prefactor assumed, for a guest that is already at the start. It ignores the hop back, and so is no rate of diffusion. Neighbours lie within 0.45 Å of the sum of the two covalent radii. Charges and volumes are Bader's, and are null where the program warned of unstable basins at or beside the guest, and for Be, whose charges proved erratic. Moments are Hirshfeld's, and in a host that is otherwise no magnet a small one on the cell alone may be an artefact. atoms_near lists those within 3.6 Å of the guest, by their x, y and z from it in Å. band is at the one k-point, and gives each image's distance of the guest from its start in Å, and its energy in eV. Of the other bands, an unfinished one was usually stopped as too high, so its top is no saddle, and one to no well ends under 0.05 eV below its top. band's_warnings are the program's own codes. estimated_change_at_a_relaxed_volume_eV comes from the pressures and the bulk modulus, and isn't included in any value.", "lab_check": "This sort of host hasn't been checked. In metallic glasses, changes between guests in the main method's mean activation over the host's own atom missed those in measured activation energies of diffusion by 105% of their size.", "known_errors": "Sites differ, and one guest's barriers in one host scatter by a median 60% of their mean. A missed path leaves a barrier too high. Twice as many bowed paths from another seed moved 48 barriers by a mean of 0.000 eV (0.0% of their mean size). Going from the one k-point to the mesh moved 1309 barriers of voids and vacancies by a mean of 0.05 eV (5% of their mean size), and a 3×3×3 mesh then moved 16 voids' barriers by a mean of 0.02 eV (1% of their mean size). VASP's r²SCAN, on the same structures, differed from 23 barriers by a mean of 0.005 eV (0.5% of their mean size). The test of a top's order left 13 voids' barriers unchanged, 12 of them in metallic glasses. Three more, in trial cells of nitrides, gave no comparison, as the repeat found a lower start. No larger cell was tried.", "the_host": {"cells": "3 periodic cells with no surface, chosen from four or five for a low energy and no strong Bragg peak, though so small a cell can be partly ordered or demixed. Learned potentials quenched them from the melt (NEP89, under 1 GPa, at about 2, 10 and 30 K/ps). The learned PET-MAD-S 1.6 annealed each briefly and kept whichever of 450 or more local disturbances, swaps of unlike atoms among them, lowered it, and r²SCAN relaxed it to about zero stress. Such a glass can still settle further, and a deposited film can be more porous, less pure or crystalline.", "atoms_in_a_cell": {"Si": 54, "Ti": 54}, "in_r²SCAN_without_spin": {"density_g_cm3": 4.21, "one_cell's_rough_bulk_modulus_GPa": 140, "states_at_the_Fermi_level_per_eV_and_atom": 0.58, "mean_Bader_charges_e": {"Si": -1.16, "Ti": 1.16}}}, "over_the_hops": {"on_Ti_sites": {"substitution_energy_eV": {"count": 4, "mean": {"r²SCAN": 1.96, "PBEsol": 1.76, "RPBE": 1.75}, "r²SCAN's_range": [1.71, 2.37], "r²SCAN's_standard_error": 0.16, "methods'_agreement_beyond_0.05_eV": {"on_each_member's_sign": {"agree": 4, "disagree": 0}, "on_each_pair's_order": {"agree": 5, "disagree": 0, "too_close_to_tell": 1}}}, "binding_to_the_vacancy_eV": {"count": 2, "mean": {"r²SCAN": 0.24, "PBEsol": 0.25, "RPBE": 0.23}, "r²SCAN's_range": [-0.05, 0.54], "r²SCAN's_standard_error": 0.29, "methods'_agreement_beyond_0.05_eV": {"on_each_member's_sign": {"agree": 1, "disagree": 0, "too_close_to_tell": 1}, "on_each_pair's_order": {"agree": 1, "disagree": 0}}}, "barrier_eV": {"count": 2, "mean": {"r²SCAN": 0.18, "PBEsol": 0.31, "RPBE": 0.19}, "r²SCAN's_range": [0.09, 0.26], "r²SCAN's_standard_error": 0.09, "methods'_agreement_beyond_0.05_eV": {"on_each_member's_sign": {"agree": 2, "disagree": 0}, "on_each_pair's_order": {"agree": 1, "disagree": 0}}}, "activation_over_the_host's_own_atom_eV": {"count": 2, "mean": {"r²SCAN": -0.81, "PBEsol": -0.6, "RPBE": -0.69}, "r²SCAN's_range": [-0.96, -0.65], "r²SCAN's_standard_error": 0.16, "methods'_agreement_beyond_0.05_eV": {"on_each_member's_sign": {"agree": 2, "disagree": 0}, "on_each_pair's_order": {"agree": 0, "disagree": 0, "too_close_to_tell": 1}}}}}, "hops": [{"hop": 1, "cell": 1, "between_sites_of": "Ti", "doubts": ["Some of these results are doubtful; see the notes after them."], "barrier_eV": {"r²SCAN": 0.09, "PBEsol": 0.17, "RPBE": 0.1}, "end_over_start_eV": {"r²SCAN": -0.34, "PBEsol": -0.23, "RPBE": -0.26}, "substitution_energy_eV": {"r²SCAN": 1.71, "PBEsol": 1.52, "RPBE": 1.5}, "binding_to_the_vacancy_eV": {"r²SCAN": -0.05, "PBEsol": -0.05, "RPBE": -0.02}, "activation_over_the_host's_own_atom_eV": {"r²SCAN": -0.65, "PBEsol": -0.6, "RPBE": -0.58}, "barrier_of_the_host's_own_atom_eV": {"r²SCAN": 0.79, "PBEsol": 0.83, "RPBE": 0.7}, "vacancy's_formation_energy_with_no_guest_eV": {"r²SCAN": 2.57, "PBEsol": 2.69, "RPBE": 2.38}, "log10_of_the_hop's_rate_per_s": {"100 °C": {"r²SCAN": 11.7, "PBEsol": 10.6, "RPBE": 11.5, "spread": 1.1}, "400 °C": {"r²SCAN": 12.5, "PBEsol": 11.9, "RPBE": 12.4, "spread": 0.6}}, "in_r²SCAN": {"with_no_vacancy": {"distance_from_the_site_Å": 0.1, "neighbours": {"Si": {"count": 5, "shortest_Å": 2.67, "mean_Å": 2.86}, "Ti": {"count": 7, "shortest_Å": 2.72, "mean_Å": 2.97}}, "charge_e": -0.5, "volume_Å³": 18.4, "moment_μB": 0.0}, "at_the_start": {"neighbours": {"Si": {"count": 5, "shortest_Å": 2.74, "mean_Å": 2.83}, "Ti": {"count": 6, "shortest_Å": 2.75, "mean_Å": 3.0}}, "charge_e": -0.36, "volume_Å³": 19.0, "moment_μB": 0.0, "atoms_near": "Si 2.12 1.47 -0.91; Ti 1.64 1.29 1.79; Si -1.20 1.38 2.10; Si 1.83 -1.69 1.25; Ti -1.46 -1.66 -1.87; Ti -0.07 1.73 -2.33; Si 0.30 -2.87 -0.41; Si -1.78 -2.08 0.99; Ti -0.23 -0.92 2.83; Ti -2.94 0.31 0.65; Si -1.70 2.56 -0.48; Si -2.55 0.67 -1.87; Si 0.38 -0.54 -3.33; Ti 0.64 3.40 0.19"}, "at_the_top": {"neighbours": {"Si": {"count": 4, "shortest_Å": 2.58, "mean_Å": 2.69}, "Ti": {"count": 4, "shortest_Å": 2.82, "mean_Å": 2.97}}, "charge_e": -0.33, "volume_Å³": 20.0, "moment_μB": 0.0, "atoms_near": "Si 1.35 -1.43 1.67; Si 1.64 1.91 -0.56; Si -0.29 -2.61 -0.02; Ti 1.05 1.59 2.09; Ti -2.03 -1.34 -1.50; Ti -0.61 2.08 -1.97; Si -0.17 -0.18 -2.97; Si -2.32 -1.79 1.33; Ti -0.76 -0.59 3.13; Si -1.74 1.70 2.44; Si -3.08 1.00 -1.53"}, "moving_most_across_the_top": "the guest", "at_the_end": {"neighbours": {"Si": {"count": 5, "shortest_Å": 2.52, "mean_Å": 2.65}, "Ti": {"count": 4, "shortest_Å": 2.89, "mean_Å": 2.98}}, "charge_e": -0.34, "volume_Å³": 20.0, "moment_μB": 0.0}, "jump_Å": 2.03, "neighbours_left_behind": 5, "other_atoms_that_moved_over_1_Å": [], "band": [[0.0, 0.0], [0.4, 0.05], [0.7, 0.09], [1.2, -0.01], [1.7, -0.18], [1.9, -0.22], [1.9, -0.27], [2.0, -0.32]], "moved_with_spin": false, "rise_in_the_cell's_pressure_from_start_to_top_GPa": 0.11, "estimated_change_at_a_relaxed_volume_eV": {"barrier": 0.0}}, "notes_on_the_results": {"doubts": ["At the end, the guest lies over 1 Å from its place in the hop of the host's own atom."]}}, {"hop": 2, "cell": 1, "between_sites_of": "Ti", "doubts": ["At the start, the guest lies over 1 Å from its place in the hop of the host's own atom."], "barrier_eV": {"r²SCAN": 0.26, "PBEsol": 0.44, "RPBE": 0.28}, "end_over_start_eV": {"r²SCAN": 0.14, "PBEsol": 0.31, "RPBE": 0.16}, "substitution_energy_eV": {"r²SCAN": 2.37, "PBEsol": 2.09, "RPBE": 2.12}, "binding_to_the_vacancy_eV": {"r²SCAN": 0.54, "PBEsol": 0.56, "RPBE": 0.48}, "activation_over_the_host's_own_atom_eV": {"r²SCAN": -0.96, "PBEsol": -0.6, "RPBE": -0.79}, "barrier_of_the_host's_own_atom_eV": {"r²SCAN": 0.69, "PBEsol": 0.48, "RPBE": 0.59}, "vacancy's_formation_energy_with_no_guest_eV": {"r²SCAN": 2.22, "PBEsol": 2.21, "RPBE": 2.04}, "log10_of_the_hop's_rate_per_s": {"100 °C": {"r²SCAN": 9.3, "PBEsol": 6.9, "RPBE": 9.1, "spread": 2.4}, "400 °C": {"r²SCAN": 11.2, "PBEsol": 9.8, "RPBE": 11.0, "spread": 1.4}}, "in_r²SCAN": {"with_no_vacancy": {"distance_from_the_site_Å": 0.3, "neighbours": {"Si": {"count": 7, "shortest_Å": 2.5, "mean_Å": 2.71}, "Ti": {"count": 5, "shortest_Å": 2.81, "mean_Å": 3.03}}, "charge_e": -0.34, "volume_Å³": 16.9, "moment_μB": 0.0}, "at_the_start": {"neighbours": {"Si": {"count": 6, "shortest_Å": 2.51, "mean_Å": 2.65}, "Ti": {"count": 4, "shortest_Å": 2.89, "mean_Å": 3.04}}, "charge_e": -0.35, "volume_Å³": 18.0, "moment_μB": 0.0, "atoms_near": "Si 1.06 2.15 -0.73; Si 0.49 -0.12 -2.48; Si -1.92 1.12 1.44; Si -2.12 -1.70 0.09; Si 0.83 -2.29 1.23; Si 1.44 -0.32 2.37; Ti 0.09 -2.51 -1.42; Ti 0.40 2.04 2.02; Ti -1.04 -0.93 2.63; Si -1.84 -0.56 -2.77; Ti -1.60 3.00 -0.27; Si -3.29 1.01 -0.51"}, "at_the_top": {"neighbours": {"Si": {"count": 4, "shortest_Å": 2.41, "mean_Å": 2.51}, "Ti": {"count": 3, "shortest_Å": 2.91, "mean_Å": 2.98}}, "charge_e": -0.34, "volume_Å³": 18.7, "moment_μB": 0.0, "atoms_near": "Si 0.18 2.35 -0.48; Si -0.42 -2.16 1.15; Si -0.43 -0.04 -2.48; Si 0.59 -0.34 2.54; Ti -0.74 -2.44 -1.41; Ti 2.30 1.52 1.20; Ti -0.48 2.06 2.15; Si 2.87 -1.03 0.67; Si 1.79 -2.55 -1.06; Si -2.89 -1.70 0.31; Si -2.75 1.18 1.57; Ti -1.92 -0.84 2.83"}, "moving_most_across_the_top": "the guest", "at_the_end": {"neighbours": {"Si": {"count": 6, "shortest_Å": 2.49, "mean_Å": 2.67}, "Ti": {"count": 5, "shortest_Å": 2.97, "mean_Å": 3.09}}, "charge_e": -0.33, "volume_Å³": 18.3, "moment_μB": 0.0}, "jump_Å": 2.24, "neighbours_left_behind": 6, "other_atoms_that_moved_over_1_Å": ["Si 1.0"], "band": [[0.0, 0.0], [0.0, 0.02], [0.0, 0.01], [0.0, 0.05], [0.0, 0.07], [0.4, 0.19], [0.9, 0.28], [1.6, 0.18], [1.9, 0.13], [2.1, 0.1], [2.2, 0.08]], "moved_with_spin": false, "rise_in_the_cell's_pressure_from_start_to_top_GPa": 0.49, "estimated_change_at_a_relaxed_volume_eV": {"barrier": 0.02}}}, {"hop": 3, "cell": 2, "between_sites_of": "Ti", "no_barrier": "From both sites the guest relaxed to within 1 Å of one place, so it makes no hop between them.", "no_binding": "The guest's places with and without the vacancy are 1.4 Å apart, so the difference between two sites might count as binding.", "doubts": ["At the start, the guest lies over 1 Å from its place in the hop of the host's own atom."], "substitution_energy_eV": {"r²SCAN": 1.72, "PBEsol": 1.56, "RPBE": 1.58}, "barrier_of_the_host's_own_atom_eV": {"r²SCAN": 1.09, "PBEsol": 1.05, "RPBE": 1.0}, "vacancy's_formation_energy_with_no_guest_eV": {"r²SCAN": 1.97, "PBEsol": 2.03, "RPBE": 1.84}, "in_r²SCAN": {"with_no_vacancy": {"distance_from_the_site_Å": 0.2, "neighbours": {"Si": {"count": 5, "shortest_Å": 2.51, "mean_Å": 2.69}, "Ti": {"count": 8, "shortest_Å": 2.84, "mean_Å": 3.05}}, "charge_e": -0.49, "volume_Å³": 18.4, "moment_μB": 0.0}, "at_the_start": {"neighbours": {"Si": {"count": 5, "shortest_Å": 2.57, "mean_Å": 2.73}, "Ti": {"count": 4, "shortest_Å": 2.81, "mean_Å": 2.86}}, "charge_e": -0.35, "volume_Å³": 19.1, "moment_μB": 0.0, "cell's_moment_μB": 0.6, "atoms_near": "Si -1.24 -0.25 -2.23; Si -1.42 0.28 2.18; Si 1.33 -2.27 0.21; Ti -2.71 0.65 -0.34; Ti 1.29 -0.94 -2.36; Si 1.96 1.34 -1.60; Ti 0.98 1.39 2.33; Ti 2.88 -0.13 0.41; Si 1.45 -1.10 2.35; Si -1.04 -3.20 0.28; Si 2.35 2.52 0.42"}}}, {"hop": 4, "cell": 3, "between_sites_of": "Ti", "no_barrier": "The guest hardly rests at its start, as its path rises by under 0.05 eV, on the band or in the single points.", "no_binding": "The pair falls from its start with hardly any barrier, so that is no resting place.", "substitution_energy_eV": {"r²SCAN": 2.03, "PBEsol": 1.89, "RPBE": 1.82}, "barrier_of_the_host's_own_atom_eV": {"r²SCAN": 1.08, "PBEsol": 1.18, "RPBE": 1.02}, "vacancy's_formation_energy_with_no_guest_eV": {"r²SCAN": 2.47, "PBEsol": 2.56, "RPBE": 2.29}, "in_r²SCAN": {"with_no_vacancy": {"distance_from_the_site_Å": 0.6, "neighbours": {"Si": {"count": 3, "shortest_Å": 2.52, "mean_Å": 2.62}, "Ti": {"count": 6, "shortest_Å": 2.93, "mean_Å": 3.15}}, "charge_e": -0.24, "volume_Å³": 18.9, "moment_μB": 0.0}, "at_the_start": {"neighbours": {"Si": {"count": 4, "shortest_Å": 2.58, "mean_Å": 2.75}, "Ti": {"count": 5, "shortest_Å": 3.04, "mean_Å": 3.26}}, "charge_e": -0.1, "volume_Å³": 19.7, "moment_μB": 0.0, "atoms_near": "Si 0.05 -1.18 2.29; Si 1.99 1.63 0.20; Si -1.23 -2.41 -1.03; Si -1.55 -0.59 -2.44; Ti -2.23 0.41 2.02; Si -2.72 1.27 -0.51; Ti 1.06 -3.00 -0.01; Si 1.96 -1.50 -2.07; Ti 0.86 1.35 2.81; Si 0.89 2.51 -1.93; Ti 3.31 -0.52 -0.02; Si 0.36 0.38 -3.38; Ti -1.83 -2.57 1.49"}}}], "run_times": ["r²SCAN relaxations and elastic bands in our DFT code, for a hop into a vacancy, 4 runs (107 atoms): 23 to 32 s each on one H200.", "searches for lower electronic states, and single points in r²SCAN, PBEsol and RPBE, in our DFT code, 6 runs (107 to 108 atoms): 31 to 106 s each on one H200.", "a search for paths on the learned potential PET-MAD-S 1.6, 4 runs (107 atoms): 133 to 398 s each on 4 vCPUs (AMD EPYC, Intel Xeon).", "r²SCAN relaxations and elastic bands in our DFT code, for a hop into a vacancy, 4 runs (107 atoms): 170 to 1,022 s each on 16 vCPUs (AMD EPYC 9755, Intel Xeon 6975P-C, Intel Xeon Platinum 8488C).", "searches for lower electronic states, and single points in r²SCAN, PBEsol and RPBE, in our DFT code, 8 runs (107 to 108 atoms): 1,021 to 6,291 s each on 16 vCPUs (AMD EPYC, AMD EPYC 9755, Intel Xeon, Intel Xeon 6975P-C).", "r²SCAN relaxations in our DFT code, of a guest on the host's site, 4 runs (108 atoms): 131 to 159 s each on 8 vCPUs (AMD EPYC, Intel Xeon).", "r²SCAN relaxation of an element's crystal in our DFT code, 2 runs (1 to 2 atoms): 8 to 12 s each on 8 vCPUs (AMD EPYC).", "PBEsol relaxation of an element's crystal in our DFT code, 2 runs (1 to 2 atoms): 6 to 8 s each on 8 vCPUs (AMD EPYC).", "RPBE relaxation of an element's crystal in our DFT code, 2 runs (1 to 2 atoms): 7 to 8 s each on 8 vCPUs (AMD EPYC).", "searches for lower electronic states, and single points in r²SCAN, PBEsol and RPBE, in our DFT code (108 atoms): 35 s on one H100."]}